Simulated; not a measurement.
{"formula": "Si2(CN2)N2", "space_group": "Aea2", "property": "vacancy", "of": {"defect": "Si vacancy", "charge": 0}, "method": {"name": "r²SCAN supercell, relaxed in a fixed cell", "program": "dft", "known_error": "In 25 pure metals the vacancy's energy was 0.3 eV from the measured one on average and up to 1.1 eV off, and five vacancies other than O's in compounds with a gap were 0.2 to 1.1 eV too low; no alloy or metallic compound was checked, and of magnetic compounds only two oxides, whose O vacancies were 0.3 and 0.9 eV too high."}, "notes": ["It is in a supercell of 84 atoms that repeats every 10.9 Å.", "In the compound the chemical potential of Si is at most its element's, and wherever it is lower, the vacancy costs less by as much.", "Only the neutral defect was calculated, though in a crystal with a gap a charged one may cost less.", "The remaining notes are on the crystal's structure and ground state.", "The gap in r²SCAN is typically 20 to 30% too narrow, by our tests."], "caution": "Some of these results are doubtful; see the notes after them.", "structure": {"cell": {"a": 5.469, "b": 13.925, "c": 4.85}, "sites": [["Si", "8b", 0.0971, 0.2023, 0], ["C", "4a", 0, 0, 0.0489], ["N", "8b", 0.0286, 0.0856, 0.0551], ["N", "8b", 0.1257, 0.2281, 0.6543]], "relaxed_in": "r²SCAN", "starting_structure": "a calculated one from the Materials Project"}, "values": {"formation_energy_with_its_atom_put_in_its_element_eV": 9.63, "element_as": "Si (space group Fd-3m)", "change_of_net_moment_muB": 0.0}, "ground_state": {"method": "r²SCAN", "program": "dft", "energy_above_hull_meV_per_atom": 85, "magnetic_order": "none"}, "notes_on_the_results": {"notes": ["With no atom moved, it would take 14.37 eV in a run without spin, and perhaps far less with spin.", "Relaxing moves the nearest atoms: 4 N by between 1.32 Å inwards and 0.51 Å outwards. That counts only the distance from the site, and the whole move is up to 1.93 Å. The distances that shorten by 0.4 Å or more, to under 3.6 Å, are 2 N–N from 2.81 to 1.35 Å, 1 N–Si from 3.39 to 2.73 Å, 1 N–Si from 3.75 to 2.73 Å, 1 N–Si from 4.05 to 2.77 Å, 1 N–Si from 4.30 to 2.79 Å, 1 N–N from 2.78 to 2.28 Å and 8 more, which may include new bonds. One further N atom moves by 0.7 Å.", "The crystal's gap in r²SCAN is 4.93 eV, and the vacancy leaves 2.0 electrons in it, about 0.9 eV above the valence band, and 2.0 empty states in it, about 2.5 eV above the valence band. Further filled levels lie up to about 0.2 eV above the valence band.", "A learned potential (PET-OMat) gave DFT its first guess. It also pushed the atoms around this vacancy to look for other minima, and found seven low ones, of which DFT took the three lowest. One of those led DFT to the form that counts. Such a search can miss a still lower one. Six further starting structures for DFT had a new bond or two between the vacancy's anions. Those gave no clearly lower form. Also relaxed: the same site from another pushed guess, 0.17 eV higher (its largest move is N's 1.96 Å, its shortest new contact is N–N at 1.50 Å and its highest filled level lies about 1.1 eV above the valence band); the same site from a starting structure with bonded anions, 1.42 eV higher (its largest move is N's 1.54 Å, its shortest new contact is N–N at 1.33 Å and its highest filled level lies about 0.7 eV above the valence band); the same site from another pushed guess, 1.76 eV higher (its largest move is Si's 1.37 Å and its shortest new contact is N–N at 1.42 Å); the same site from the undistorted crystal, 2.33 eV higher; the same site from a starting structure with bonded anions, 2.38 eV higher; the same site from a starting structure with bonded anions, 2.49 eV higher; the same site from a starting structure with bonded anions, 2.98 eV higher; the same site from a starting structure with bonded anions, 3.27 eV higher."]}, "run_times": {"this_property": ["The learned potential PET-OMat, relaxations of a supercell with a vacancy (83 atoms, 1 defect position): 5.5 min on 16 vCPUs (AMD EPYC).", "r²SCAN relaxation in a fixed cell, 18 runs (8 k-points): from 31 s (84 atoms, 7 steps) to 2.5 min (83 atoms, spin-polarised, 14 steps) on 16 vCPUs (AMD EPYC), summing to 23 min.", "r²SCAN single point, 34 runs (83 atoms): from 17 s (8 k-points) to 55 s (8 k-points, spin-polarised) on 16 vCPUs (AMD EPYC), summing to 23 min.", "r²SCAN single point, 2 runs (14 atoms): 8 s (48 k-points) and 9 s (96 k-points) on 4 vCPUs (AMD EPYC).", "Together these used 14 vCPU-hours.", "Its runs, timed or not, include those on the perfect crystal, but not any shared ones behind its element's energy."]}}